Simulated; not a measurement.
{"material": "amorphous C₅₃H₁₉Si₁₉O₉ at 2.348 g/cm³", "nominal_atomic_percent": {"C": 53.0, "H": 19.0, "O": 9.0, "Si": 19.0}, "how_its_cells_were_made": "Learned potentials (NEPs) cooled 6 melts of about 116 atoms (starting temperature 4000 K) at 8.8 to 140 K/ps, at the stated density. Of several coolings of each, the amorphous one of lowest energy was annealed by the learned potential PET-MAD. The amorphous ones were 4 from NEP89. VASP, in r²SCAN+rVV10 without spin, then relaxed each glass's atoms at 0 K. Springs hindered gas molecules from forming while it was hot, and O from bonding to C or H. The density is an input. So fast a quench leaves far more dangling bonds than a real film has, and the composition may really crystallise or unmix.", "cell": "Number 2 of 4. One cell's values scatter about the glass's.", "atoms_in_the_cell": {"C": 62, "H": 22, "O": 11, "Si": 22}, "structure": {"method": "A learned potential's quench, last relaxed in r²SCAN+rVV10 by our DFT code.", "cubic_cell_side_angstrom": 10.335, "positions_angstrom": {"C": [[2.66, 10.31, 9.75], [5.11, 1.37, 4.27], [6.37, 0.45, 0.32], [3.91, 6.99, 9.53], [2.22, 6.34, 6.32], [5.66, 7.77, 7.04], [1.36, 0.09, 7.6], [2.5, 0.34, 2.2], [2.92, 4.07, 1.39], [7.01, 6.6, 4.86], [1.06, 8.78, 5.15], [3.25, 4.26, 5.6], [6.21, 2.18, 4.69], [3.84, 0.04, 0.23], [3.94, 2.08, 4.66], [4.27, 3.29, 5.32], [8.76, 2.22, 0.01], [1.31, 6.31, 5.25], [7.96, 5.68, 4.25], [8.38, 3.29, 4.23], [0.61, 7.43, 4.76], [6.22, 5.86, 5.73], [2.66, 1.81, 4.27], [4.19, 5.99, 7.46], [2.02, 4.03, 4.91], [7.65, 1.98, 4.32], [0.32, 2.01, 8.75], [0.18, 0.54, 8.43], [1.09, 5.05, 4.68], [1.36, 0.04, 1.46], [3.72, 0.21, 1.63], [1.13, 2.93, 7.9], [1.72, 2.8, 4.33], [3.24, 5.42, 6.45], [5.18, 0.05, 9.93], [2.09, 7.26, 7.51], [7.64, 4.4, 4.59], [0.49, 2.45, 3.55], [3.03, 7.14, 0.47], [0.59, 0.84, 3.56], [3.52, 7.33, 8.02], [4.51, 8.45, 7.67], [0.15, 10.0, 9.69], [4.26, 5.52, 8.96], [10.19, 4.79, 4.06], [9.79, 7.21, 4.04], [2.66, 2.99, 0.38], [9.31, 5.89, 3.96], [6.6, 4.41, 5.63], [5.69, 3.3, 5.35], [2.16, 0.6, 3.62], [6.48, 0.75, 1.67], [0.25, 0.16, 2.28], [7.07, 8.12, 4.68], [9.72, 3.44, 3.94], [1.41, 10.15, 0.08], [8.35, 2.85, 1.27], [3.68, 1.02, 7.65], [9.97, 2.59, 9.8], [5.43, 6.47, 6.76], [9.11, 9.86, 0.04], [2.63, 0.28, 8.34]], "H": [[6.14, 8.48, 4.23], [0.7, 2.7, 2.5], [0.07, 3.51, 10.18], [3.31, 1.76, 6.95], [0.98, 3.97, 8.22], [0.82, 2.87, 6.86], [2.2, 2.76, 7.9], [9.61, 0.34, 7.84], [1.41, 0.69, 6.68], [9.03, 3.75, 7.7], [2.78, 3.7, 2.41], [2.52, 3.39, 9.71], [9.37, 2.42, 6.4], [3.35, 4.94, 9.14], [3.98, 4.37, 1.38], [3.5, 2.31, 0.34], [9.08, 3.59, 1.61], [1.51, 6.69, 8.26], [2.28, 7.93, 0.31], [7.13, 4.18, 6.56], [7.36, 3.34, 1.23], [1.77, 2.42, 0.63]], "O": [[0.5, 5.89, 1.38], [6.11, 5.1, 0.59], [9.06, 6.15, 7.25], [2.82, 6.25, 2.85], [8.12, 6.53, 1.42], [9.28, 5.3, 9.73], [3.7, 8.5, 3.53], [5.46, 7.12, 2.13], [7.01, 4.92, 8.52], [5.44, 2.91, 9.26], [6.51, 7.77, 10.12]], "Si": [[9.12, 7.81, 7.38], [2.75, 9.36, 4.6], [7.92, 1.46, 2.51], [6.54, 6.63, 0.99], [5.16, 8.46, 9.42], [10.04, 10.09, 4.81], [4.17, 9.89, 6.51], [2.15, 5.75, 1.41], [7.91, 0.7, 9.66], [7.11, 0.56, 7.44], [8.61, 5.0, 8.29], [8.63, 8.61, 3.74], [5.73, 4.52, 9.43], [8.98, 9.87, 1.88], [9.57, 8.29, 9.57], [3.84, 7.4, 2.28], [7.14, 8.71, 6.5], [0.97, 8.67, 7.0], [5.1, 0.58, 2.69], [8.6, 1.28, 5.86], [9.53, 6.41, 0.56], [5.25, 1.41, 8.54]]}}, "density": {"method": "It's an input.", "g_per_cm3": 2.35}, "pressure": {"method": "The static pressure at that density, in r²SCAN+rVV10 by our DFT code.", "known_error": "It was within 1.5 GPa of VASP's in 19 films. It depends on the quench, and isn't a prediction of a deposited film's stress.", "gpa": 5.2}, "thermal_conductivity": {"method": "Calculated by the harmonic theory of Allen and Feldman, in r²SCAN+rVV10 without spin, by our plane-wave PAW DFT code. That relaxed the cell's atoms again at its volume, to 0.003 eV/Å, and found its force constants by perturbation theory, at 500 eV and the k-point (¼, ¼, ¼). They were interpolated to 4×4×4 wavevectors. The long-ranged forces of the Born charges are left out in this cell, where the filled and empty levels at that k-point, which may be a defect's, lie within 0.5 eV, and the levels there are smeared by 0.05 eV. A mode's diffusivity sums its couplings to the others by the heat flux, and we gave that sum's delta function a Gaussian's standard deviation of 2.1 meV, which is four spacings of the lower half of the modes. The modes have Bose–Einstein statistics, and the structure is frozen at every temperature. Anharmonicity, the long free paths of sound waves, any electrons' heat and a film's interfaces are left out.", "known_error": "It failed its check, and can read far too low. For 17 films of silicon nitride, silicon and carbon at room temperature, it gave a median 0.7 of the measured value, and 0.4 to 1.0 for eight in ten. It told them apart no better than one constant does. Hydrogenated silicon came out at a third of the measured value, and a bulk diamond-like carbon at under a tenth. Three carbon films read 0.8 to 1.5 at room temperature, and 0.4 to 0.9 at 100 K.", "at_300_k_w_per_m_k": 0.926, "along_x_y_and_z_at_300_k_w_per_m_k": [1.24, 0.84, 0.7], "by_temperature_w_per_m_k": {"100 K": 0.374, "150 K": 0.57, "200 K": 0.722, "250 K": 0.838, "300 K": 0.926, "400 K": 1.05, "500 K": 1.12, "600 K": 1.17}}, "notes_on_the_results": {"remarks": ["2 of the 6 melts ended with crystallites or stacked layers, and are left out."]}, "run_times": ["r²SCAN+rVV10 relaxation, perturbation theory and Allen–Feldman sums in our DFT code (117 atoms): 568 s on 16 vCPUs (AMD EPYC)."]}